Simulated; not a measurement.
{"formula": "Co2NiPdN", "space_group": "P4/mmm", "property": "magnetocrystalline anisotropy and orbital moments", "method": {"name": "r²SCAN with spin–orbit coupling, in the projected form, by second variation, summed by tetrahedra, without the spins' canting", "program": "dft", "known_error": "On 20 ferromagnetic metals in our tests, given their measured structures and orders, it had the measured easy direction for 16 and the anisotropy constant within a factor of two for 10, but another order can reverse its sign. r²SCAN has no unique form for spins that can tilt. On 60 random magnets with small cells, in the DFT code but with smearing, older PAW data and coarser k-meshes, the spin–orbit part in its multicollinear form, which we trust less, differed from the projected form's by a median of 21%, and had the other sign for 6."}, "notes": ["The anisotropy is for 0 K, and includes the dipolar energy. We haven't tested the orbital moments against measurements.", "The remaining notes are on the crystal's structure and ground state.", "r²SCAN can give a metal moments that are too large, or that the real one lacks, and can choose the wrong order."], "values": {"anisotropy_constant_MJ_per_m3": -1.46, "anisotropy_energy_meV_per_magnetic_atom": -0.17, "easy_plane_at_right_angles_to": "c", "direction_is_clear_of_the_k_point_error": true, "field_that_turns_it_out_of_the_plane_T": 3.7, "spin_magnetisation_T": 0.99, "orbital_moments_μB": {"spins along c": {"Co": 0.038, "Ni": 0.049, "Pd": 0.023, "N": 0.005}, "spins along a": {"Co": 0.07, "Ni": 0.027, "Pd": 0.029, "N": 0.003}}}, "structure": {"cell": {"a": 3.774, "c": 3.814}, "sites": [["Co", "2e", 0, 0.5, 0.5], ["Ni", "1a", 0, 0, 0], ["Pd", "1c", 0.5, 0.5, 0], ["N", "1b", 0, 0, 0.5]], "relaxed_in": "r²SCAN", "starting_structure": "a calculated one from the Alexandria database"}, "ground_state": {"method": "r²SCAN", "program": "dft", "energy_above_hull_meV_per_atom": 14, "magnetic_order": "ferromagnetic"}, "notes_on_the_results": {"notes": ["Spin–orbit coupling is added to the collinear state by second variation. In r²SCAN the spin moments within atomic spheres are Co 1.80, Ni 0.60, Pd 0.23, N 0.13 μB. The magnetic atoms are taken to be those of Co and Ni.", "The spins lie in the plane at right angles to c. Along c they cost 0.165 meV per magnetic atom more, so K = −1.46 MJ/m³, to within about 0.05 from the k-points and how they are summed.", "In meV per magnetic atom, the energy along a less that along c is made of −0.152 from spin–orbit coupling in second variation with smearing, −0.001 from removing the smearing and −0.012 from the dipolar fields between the atoms (without a sample's shape). Half the change in each element's spin–orbit energy is Co −0.220, Ni +0.065, Pd +0.010, N −0.001. That splits what two elements cause together equally between them, and would add up to the first part if second order were exact.", "Orbital moments are means over a site's atoms, projected on orthogonalised (Löwdin) atomic orbitals, in second variation, and positive where parallel to the atom's spin.", "As a magnet it has no easy axis, and so no magnetic hardness.", "The dipolar part is summed over the spin density of the run without spin–orbit coupling. It leaves out each atom's field on itself, taking an atom to be all the points that lie nearest to it. With touching spheres as the atoms, it would be −0.010 meV per magnetic atom, in place of −0.012.", "In its projected form, r²SCAN sees the spin density only along the direction that is being tested, so a tilt of the spins away from that direction has no exchange field. Symmetry lets the spins cant when they lie along some of these directions. The projected form leaves out the energy of that canting, which can exceed the whole anisotropy, and reverse its sign.", "The finest k-mesh has 5,488 points. The directions' energies are summed on it by tetrahedra, which have no smearing but converge more slowly with the k-mesh. The density, the spin and orbital moments and the elements' shares have a Gaussian smearing of 0.1 eV. The PAW data and the cutoff, of 561 eV, are the defaults of the DFT code."]}, "run_times": {"this_property": ["r²SCAN single point (5 atoms, 686 k-points, spin-polarised): 33 s on 4 vCPUs (Intel Xeon).", "NumPy and SciPy, dipolar sum over the spin density: 4 s on 4 vCPUs (Intel Xeon).", "r²SCAN single point with force-theorem magnetic anisotropy, continued from the converged state (5 atoms, 686 k-points, 5,488-point k-mesh for the non-self-consistent bands, spin-polarised): 3.6 min on 4 vCPUs (Intel Xeon).", "Together these used 17 vCPU-minutes."]}}